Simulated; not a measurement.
{"formula": "CaB3O3(OH)5·4H2O", "space_group": "P2_1/c", "property": "relaxed structure and ground state", "method": {"name": "PBEsol", "program": "dft", "in_general": "The crystal is relaxed with density functional theory in a plane-wave PAW code, using PBEsol, a GGA functional, with spin. DFT starts from a learned potential's guess (PET-MAD or PET-OMat) where that lies near the starting structure, and from the starting structure too where the guess goes far. A few collinear magnetic orders are tried wherever a moment survives, and the relaxation keeps the starting symmetry unless such an order lowers it. All this is at 0 K, for perfectly ordered crystals, without zero-point energy, spin–orbit coupling, a Hubbard U or long-range dispersion forces."}, "structure": {"cell": {"a": 8.156, "b": 11.949, "c": 10.465, "beta": 114.14}, "sites": [["Ca", "4e", 0.1696, 0.1292, 0.0361], ["H", "4e", 0.0241, 0.7084, 0.7845], ["H", "4e", 0.1728, 0.7306, 0.0121], ["H", "4e", 0.2297, -0.0341, 0.4553], ["H", "4e", 0.183, 0.1226, 0.5894], ["H", "4e", 0.3059, 0.0887, 0.3309], ["H", "4e", 0.3282, 0.6106, 0.6414], ["H", "4e", 0.3287, 0.6085, 0.8295], ["H", "4e", 0.3779, 0.1674, 0.6094], ["H", "4e", 0.2847, 0.1186, 0.8258], ["H", "4e", 0.3488, 0.7394, 0.8102], ["H", "4e", 0.364, 0.2194, 0.3384], ["H", "4e", 0.4297, 0.6217, 0.1562], ["H", "4e", 0.5085, 0.6114, 0.5665], ["B", "4e", 0.0184, 0.538, 0.7565], ["B", "4e", 0.1742, 0.6117, 0.4237], ["B", "4e", 0.2181, 0.5729, 0.2053], ["O", "4e", -0.0054, 0.6536, 0.7071], ["O", "4e", 0.0262, 0.5311, 0.3682], ["O", "4e", 0.1029, 0.016, 0.6714], ["O", "4e", 0.0908, 0.7153, 0.4455], ["O", "4e", 0.2066, 0.5162, 0.8562], ["O", "4e", 0.2452, 0.1818, 0.5603], ["O", "4e", 0.2587, 0.6339, 0.3243], ["O", "4e", 0.2961, 0.599, 0.1133], ["O", "4e", 0.3135, 0.5669, 0.5551], ["O", "4e", 0.3658, 0.1463, 0.2916], ["O", "4e", 0.3731, 0.1506, 0.9135], ["O", "4e", 0.4009, 0.6654, 0.8017]], "relaxed_in": "PBEsol", "starting_structure": "one from the Crystallography Open Database (Clark, Acta Crystallographica, 1959, doi:10.1107/S0365110X59000457), to which we added H by geometry", "before_relaxation": {"space_group": "P2_1/c", "cell": {"a": 8.405, "b": 12.06, "c": 10.63, "beta": 114}, "sites": [["Ca", "4e", 0.16, 0.129, 0.022], ["H", "4e", 0.0565, 0.7186, 0.7778], ["H", "4e", 0.154, 0.7328, 0.0218], ["H", "4e", 0.2016, 0.0012, 0.4505], ["H", "4e", 0.2063, 0.1214, 0.6147], ["H", "4e", 0.2621, 0.113, 0.2819], ["H", "4e", 0.3215, 0.5918, 0.6401], ["H", "4e", 0.3351, 0.6268, 0.8426], ["H", "4e", 0.3404, 0.1774, 0.5594], ["H", "4e", 0.3449, 0.0835, 0.882], ["H", "4e", 0.3817, 0.7485, 0.8033], ["H", "4e", 0.3879, 0.2204, 0.3163], ["H", "4e", 0.4121, 0.5927, 0.134], ["H", "4e", 0.4874, 0.6446, 0.5036], ["B", "4e", 0.024, 0.533, 0.768], ["B", "4e", 0.165, 0.608, 0.427], ["B", "4e", 0.211, 0.578, 0.206], ["O", "4e", 0.01, 0.652, 0.72], ["O", "4e", 0.018, 0.532, 0.361], ["O", "4e", 0.081, 0.01, 0.664], ["O", "4e", 0.088, 0.708, 0.457], ["O", "4e", 0.213, 0.514, 0.863], ["O", "4e", 0.216, 0.166, 0.54], ["O", "4e", 0.248, 0.631, 0.326], ["O", "4e", 0.29, 0.601, 0.123], ["O", "4e", 0.296, 0.56, 0.548], ["O", "4e", 0.356, 0.15, 0.264], ["O", "4e", 0.385, 0.149, 0.943], ["O", "4e", 0.414, 0.669, 0.812]]}}, "values": {"volume_Å3_per_atom": 8.02, "density_g_per_cm3": 1.98, "formation_energy_eV_per_atom": -1.648, "band_gap_eV": 5.32, "least_direct_gap_eV": 5.32, "magnetic_order": "none"}, "notes_on_the_results": {"notes": ["Relaxed CaB₃O₃(OH)₅·4H₂O: space group P2_1/c, 116 atoms in the primitive cell, 8.02 Å³ per atom, 1.98 g/cm³", "Neighbours: Ca has 8 O at 2.33 to 2.59 Å. H1, H2 and H4 have 1 O at 0.99 Å, and face 1 O at 1.79 to 1.93 Å (O–H···O 167 to 170°). H3, H5, H6, H7, H8, H10, H11, H12 and H13 have 1 O at 1.00 to 1.03 Å, and face 1 O at 1.56 to 1.73 Å (O–H···O 163 to 180°). H9 has 1 O at 0.98 Å, and faces 1 O at 2.09 Å (O–H···O 166°). B1 and B2 have 4 O at 1.46 to 1.49 Å. B3 has 3 O (1 at 1.36, 1 at 1.37 and 1 at 1.39 Å). O1, O4 and O9 have 1 H at 0.99 to 1.01 Å, 1 B at 1.46 to 1.48 Å and 1 Ca at 2.36 to 2.59 Å. O2 has 2 B at 1.46 and 1.47 Å (126° apart) and 2 Ca at 2.50 and 2.54 Å. O3 and O7 have 2 B at 1.36 to 1.49 Å (122° apart). O5 and O8 have 1 H at 1.00 to 1.03 Å and 1 B at 1.39 to 1.48 Å. O6, O10 and O11 have 2 H at 0.98 to 1.02 Å (107 to 108° apart) and 1 Ca at 2.33 to 2.50 Å. O12 has 2 H at 1.00 and 1.02 Å (104° apart).", "The strongest bonds, judged by their lengths, form separate Ca₂H₂₂B₆O₂₂ and H₂O groups, and the shortest contact between those is H–O at 1.56 Å. That joins two of one kind of part, and not parts of different kinds. Between atoms other than H it is O–O at 2.58 Å.", "DFT ends in this structure both from the starting structure and from a learned potential's guess.", "Formation energy: −1.648 eV per atom, from fcc Ca (space group Fm-3m), H₂ molecules, α-rhombohedral B (space group R-3m) and O₂ molecules.", "Magnetism: no moments survive from a start with parallel spins.", "Band gap (PBEsol): 5.32 eV, direct, at Γ."]}, "run_times": {"this_calculation": ["The learned potential PET-MAD, first guess at the structure, which DFT may not use (116 atoms): 77 s on 4 vCPUs (AMD EPYC).", "PBEsol single point, 2 runs (116 atoms, 12 k-points, spin-polarised): 30 to 44 s each on 16 vCPUs (Intel Xeon).", "PBEsol relaxation, 4 runs (116 atoms): from 15 s (6 k-points, 3 steps) to 39 s (48 k-points, 2 steps) on 16 vCPUs, summing to 1.9 min.", "PBEsol single point with band energies, 2 runs (116 atoms, 12 k-points): 23 s (bands at 5 k-points) and 1.7 min (bands at 55 k-points) on 16 vCPUs (Intel Xeon).", "Together these used 88 vCPU-minutes."]}}